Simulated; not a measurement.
{"step": "CH2C(CH)N* → CH2CCH* + N*", "face": "θ-CuAl₂(001)", "about": "Part of a network of reactions for the thermal atomic layer deposition of CuAl2 on itself. The slab was cut from the crystal at rev-vdW-DF2's lattice (a = 6.044, c = 4.870 Å), and is 7.1 Å thick, with its lowest 55% of atoms held and Al outermost. In rev-vdW-DF2 it had the lowest surface energy of 29 endings of 9 low-index faces that aren't polar, each in its smallest cell, at chemical potentials midway between those of the film's equilibria with its two neighbouring solids. In rev-vdW-DF2's tests of this slab with Cl, CO and an adatom, a finer k-mesh than the energies' moved an energy of adsorption by up to 0.07 eV (5.8%), a wider cell (where the site was the same) by 0.02 eV (1.8%), and more held layers by 0.10 eV (8.0%), where the percentages are of those energies' mean size. The film is taken to be this form of the crystal, though it may grow in another, or be amorphous.", "method": "Plane-wave PAW DFT in our DFT code. rev-vdW-DF2 made the structures and vibrations, from starts that learned potentials proposed, and r²SCAN+rVV10, optB88-vdW and RPBE are single points on those structures. optB88-vdW is close kin to rev-vdW-DF2, so their agreement shows little, and RPBE has no dispersion, so it binds large fragments too weakly. A star marks what is adsorbed. Each fragment is alone in its cell on a clean face, where a film that grows is crowded and rough. Energies are electronic, with no zero-point energy unless they say so. The slab is Al64Cu24, with its lowest 48 atoms held, in a cell of 1.46 nm² by 25 Å, with a dipole correction. Its k-mesh is 3×3 for structures and 3×3 for energies, which are extrapolated from a Gaussian smearing of 0.2 eV. Each energy had a search for lower electronic states. rev-vdW-DF2's also tested for a magnet, and the other methods have spin only where it found one. Wavenumbers are with the slab held still, so by the reduced mass the stretch of a bond to one of its atoms is too low, by up to about half where that atom is much the lighter. Reactants and products are each at their lowest found, and apart, from runs that aren't among those timed here. Atoms count as bonded within 1.22 times the sum of their covalent radii plus 0.1 Å, and hollows of different stacking aren't told apart.", "search": "The learned potential PET-MAD began 18 scans and 40 guesses with the bonds half made, and refined the lowest, which it also tried at 24 other places. Another learned potential climbed from 32 copies of the lowest tops. DFT tried 3 of the lowest paths, and a lower one may exist. Moves between sites and conformers are taken to be faster than the step. One calculator jumped between all these structures, which is the likely cause of any warning on its trajectory's energy.", "known_errors": ["Against 15 barriers of small molecules on Ru, Rh, Ir and NiAl, derived from measurements (three are those of functionals that match molecular beams, one of them RPBE), the mean absolute error was 0.41 eV (46% of the mean size) in rev-vdW-DF2, 0.50 (55%) in r²SCAN+rVV10, 0.35 (39%) in optB88-vdW and 0.16 (18%) in RPBE. On average rev-vdW-DF2 put the 7 from the gas 0.56 eV (77%) too low, the 5 splittings on the surface 0.29 eV (31%) too low and the 3 recombinations 0.28 eV (22%) too high. In rev-vdW-DF2, 29 differences between them of over 0.2 eV (0.87 on average) were 58% off, and 86% had the right sign. So rev-vdW-DF2 missed our pass mark (0.2 eV and 25%, with differences under 50% off and 85% right in sign). RPBE met it. Trends between faces are barely tested. No measured case had a halogen, a precursor or a large ligand, or was on Mo or a silicide.", "A random 162 steps were searched again on PET-MAD alone, about three times as hard and from another seed. In rev-vdW-DF2 its top was over 0.1 eV lower (about 14% of a typical barrier) in 24, and that much higher in 11. Only 10 of the lower ones were converged saddles that lead to the products, and those were at most 0.5 eV lower.", "As a test of the program alone, VASP made r²SCAN+rVV10 single points on the same structures for 1099 steps of smaller fragments without spin. Its barriers differed from our DFT code's by a mean 0.004 eV (0.6% of their mean size), and by at most 0.03."], "outcome": "The top is a saddle that was converged on DFT's forces, with a negative curvature along its mode. DFT relaxations from its two sides gave the structures before and after it. Those could stop at 0.05 eV/Å, so either may be a shelf and no true minimum.", "top_above_the_reactants_eV": {"rev-vdW-DF2": 1.37, "r²SCAN+rVV10": 1.49, "optB88-vdW": 1.35, "RPBE": 1.37, "range": "0.14 eV, 10% of their mean size (0.14 eV without RPBE)"}, "reaction_energy_eV": {"rev-vdW-DF2": -0.63, "r²SCAN+rVV10": -0.68, "optB88-vdW": -0.69, "RPBE": -0.62, "range": "0.07 eV, 11% of their mean size (0.06 eV without RPBE)", "signs": "agree"}, "rates": {"about": "By transition-state theory, at kT/h over the highest in free energy of the top and the two sides, with no tunnelling, diffusion or count of equivalent paths. Where two fragments meet, a constant is per site, and is to be multiplied by both coverages. The adsorbate's atoms vibrate harmonically on a rigid slab, with imaginary modes and those under 50 cm⁻¹ raised to that, which understates the entropy of what is loosely bound.", "°C": [200, 300, 400], "forward": {"rev-vdW-DF2_zero_point_change_to_the_top_eV": -0.09, "rev-vdW-DF2_prefactor_over_the_top_at_300_°C_per_s": "2.6e+13", "log10_rate_constant_per_s": {"rev-vdW-DF2": [-0.3, 2.2, 3.9], "r²SCAN+rVV10": [-1.6, 1.1, 3.0], "optB88-vdW": [-0.1, 2.3, 4.0], "RPBE": [-0.3, 2.2, 3.9], "range": [1.5, 1.2, 1.0], "range_without_RPBE": [1.5, 1.2, 1.0]}}, "backward": {"rev-vdW-DF2_zero_point_change_to_the_top_eV": -0.03, "rev-vdW-DF2_prefactor_over_the_top_at_300_°C_per_s": "2.3e+13", "log10_rate_constant_per_s": {"rev-vdW-DF2": [-7.6, -3.9, -1.3], "r²SCAN+rVV10": [-9.4, -5.4, -2.5], "optB88-vdW": [-8.1, -4.3, -1.6], "RPBE": [-7.6, -3.8, -1.2], "range": [1.8, 1.6, 1.3], "range_without_RPBE": [1.8, 1.5, 1.2]}}}, "in_rev-vdW-DF2": {"apart": {"CH2C(CH)N*": "C to 2 Al; C to 1 Al (×2); N to 2 Al", "CH2CCH*": "C to 2 Al; C to 1 Al (×2)", "N*": "N to 3 Al"}, "along_the_path": {"before": {"eV_against_the_top_on_the_structures_mesh": -1.07, "parting_C3–N7_Å": 1.38, "bonded": "C to 1 Al (×3); N to 2 Al"}, "top": {"eV_against_the_top_on_the_structures_mesh": 0.0, "parting_C3–N7_Å": 2.07, "bonded": "C to 1 Al (×3); N to 3 Al"}, "after": {"eV_against_the_top_on_the_structures_mesh": -0.81, "parting_C3–N7_Å": 3.08, "bonded": "C to 1 Al (×2); N to 3 Al"}}, "at_the_top": {"bonds_to_the_slab_Å": {"C1–Al(s)": [2.0], "C3–Al(s)": [2.33], "C4–Al(s)": [2.19], "N7–Al(s)": [1.84, 1.91, 1.92]}, "own_bonds_Å": {"C1–H2": 1.1, "C1–C3": 1.32, "C3–C4": 1.39, "C4–H5": 1.1, "C4–H6": 1.1}, "bader_charge_e": -3.1, "bader_charges_e": {"C1": -0.6, "H2": 0.06, "C3": -0.21, "C4": -0.33, "H5": 0.04, "H6": 0.04, "N7": -2.09}, "work_function_eV": {"clean": 4.06, "with_it": 4.06}, "largest_move_of_a_slab_atom_Å": 0.66, "wavenumbers_cm-1": "441i 130 170 251 307 374 413 449 543 583 636 736 807 944 1019 1039 1387 1639 2985 3019 3068", "structure_Å": "C1 0.00 0.00 2.23; H2 -0.46 -0.48 3.10; C3 1.25 0.41 2.35; C4 2.57 0.04 2.56; H5 2.75 -0.98 2.94; H6 3.31 0.79 2.86; N7 1.64 1.93 1.00; Al(s) -0.72 -0.41 0.41; Al(s) 2.51 0.34 0.39; Al(s) 2.94 3.15 0.32; Al(s) 0.18 2.55 0.09"}}, "doubts": ["Some of these results are doubtful; see the notes after them."], "notes_on_the_results": {"doubts": ["CH2C(CH)N* moves an atom of the slab by 1.01 Å, so it doesn't simply lie on the face as that was cut."]}, "run_times": ["a search for a fragment's poses with the learned potential PET-MAD (95 atoms): 608 s on 16 vCPUs (Intel Xeon).", "a search for a step's saddles with the learned potential PET-MAD (95 atoms): 983 s on 16 vCPUs (AMD EPYC).", "rev-vdW-DF2 search for a saddle and its ends in our DFT code, with the learned potential PET-MAD choosing the steps (95 atoms): 1,581 s on 16 vCPUs (AMD EPYC).", "rev-vdW-DF2 relaxation of a slab in our DFT code (88 atoms): 45 s on 16 vCPUs (AMD EPYC).", "rev-vdW-DF2 single point on a slab in our DFT code, with a search for lower electronic states, 3 runs (88 to 95 atoms): 29 to 422 s each on 16 vCPUs (AMD EPYC, Intel Xeon).", "r²SCAN+rVV10 single point on a slab in our DFT code, with a search for lower electronic states, 2 runs (88 to 95 atoms): 112 to 129 s each on 16 vCPUs (AMD EPYC).", "optB88-vdW single point on a slab in our DFT code, with a search for lower electronic states, 2 runs (88 to 95 atoms): 32 to 46 s each on 16 vCPUs (AMD EPYC).", "RPBE single point on a slab in our DFT code, with a search for lower electronic states, 2 runs (88 to 95 atoms): 34 to 52 s each on 16 vCPUs (AMD EPYC, Intel Xeon).", "searches for saddles and their ends with a learned potential, and not DFT (95 atoms): 7 s on one shared H100.", "rev-vdW-DF2 force constants of an adsorbate by finite differences in our DFT code, 2 runs (95 atoms): 554 to 1,857 s each on 16 vCPUs (AMD EPYC, Intel Xeon)."]}